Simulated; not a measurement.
{"title": "Ligand's removal by a reducing agent's fragment, on bare Ta(110): first BF₃ dissociates at its bond to F; and in this step the two parts join again and leave", "sort": "ligand's removal by a reducing agent's fragment", "process": "Steps of this sort occur in the reducing step of a metal's deposition. These molecules and this surface are one of many combinations that were calculated for comparison, and need not be a working process.", "equation": "F* + BF₂* → BF₃", "notation": "A star marks what is bound to the surface.", "surface": "bare Ta(110), carrying the product of BF₃ → BF₂* + F*. Its B atom is bonded to three Ta of the face's own", "molecules": ["BF₃, boron trifluoride"], "series": [{"series": "on several surfaces: first BF₃ dissociates at its bond to F; and in this step the two parts join again and leave", "what_changes": "the surface", "here": "bare Ta(110)"}], "method": {"slab": "The slab was cut from the bulk crystal, with 4 atomic layers. The lowest 2 are held at the bulk's places. The cell has r²SCAN+rVV10's own lattice constants. For this record DFT relaxed all but the 32 held atoms of the slab's 68 (Ta₆₄BF₃), in a periodic cell of 11.41 by 11.41 Å at 109° (1.23 nm²) that is 22.5 Å high.", "dft": "Plane-wave PAW DFT in our DFT code, with a cutoff of 570 eV (around which the plane waves fade out), a 3×3 mesh of k-points shifted from Γ by 0.5 and 0.5 of a step, Gaussian smearing of 0.2 eV and a dipole correction. Each gas is one molecule in a box, at the same cutoff. Structures were converged on r²SCAN+rVV10's own forces, to 0.03 eV/Å unless a doubt says otherwise, by our optimiser, in which a learned potential only chooses the next point. Each energy is then a single point with a search for lower electronic states, magnetic ones included. The values in rev-vdW-DF2 and RPBE are such single points on r²SCAN+rVV10's structures, and not those methods' own minima or saddles. RPBE has no dispersion term, so can put a state that dispersion binds, as it does a large adsorbed molecule, far too high. The values on a finer k-mesh are single points on the same structures. VASP 6.6.1 repeated r²SCAN+rVV10's single points, with its own PAW datasets and a cutoff of 600 eV.", "search": "Paths were searched with the potential PET-MAD (PET-MAD-S 1.6, learned from r²SCAN without spin), with D3(BJ) added. From 1 choice of reacting atoms it relaxed 189 poses with the bonds half made, tried to climb from 1 of them to saddles, and drove the bonds from 20 other starts, and found 18 paths, repeats included. A second learned potential made 116 further searches for saddles. The path that is given began as the second potential's proposal. 5 of the lowest paths were then tried in DFT. The record gives one that runs downhill from the gas if there is one, and otherwise the lowest, preferring those without side reactions. Each saddle has a negative curvature in DFT, and was followed down on both sides. A lower path, or another reaction altogether, may exist.", "zero_point_terms": "They are harmonic, from the vibrations of 9 atoms at and around the reacting bonds, with all the others held. Each is for r²SCAN+rVV10's own states, and needn't suit a method whose value is between others.", "warnings": "The optimiser's points go through the program's interface for dynamics, which can warn of a trajectory's energy whenever the search jumps to an unrelated structure. A real change of electronic state at a given structure shows against its single point, and is then listed as a doubt."}, "known_errors": ["This sort of step hasn't been checked against measurements. Where 17 of our saddles' energies from the gas were set against experiments, mostly for small molecules on silicon and metals, r²SCAN+rVV10 was off by 0.38 eV on average (70% of their mean size), and too low in 16. On the same structures the error was 0.30 eV (55%) in rev-vdW-DF2, 0.28 eV (51%) in RPBE.", "In 97 random steps of this kind, searched with one potential, a second search with twice the tries found a path more than 0.1 eV lower, or one with no barrier, in 16, where barriers averaged 0.9 eV. Three slower ones hadn't ended, and neither search can find a mechanism that wasn't among its routes.", "On our structures, mostly of non-metals, VASP's single points repeated 133 of r²SCAN+rVV10's barriers to 0.008 eV on average (1% of their mean size), and 159 reaction energies to 0.012 eV (1%). A finer k-mesh moved such values by under 0.01 eV on average (under 1%), and by 0.17 eV at most.", "Energies are electronic ones, extrapolated to no smearing, with no zero-point, thermal or entropy terms and no spin–orbit coupling. They hold for this slab and coverage, and the slab's size wasn't varied for this case."], "doubts": ["Some of these results are doubtful; see the notes after them."], "reacting_bonds": {"site_and_mechanism": "from neighbouring sites", "bonds_to_form": ["B65–F66"], "bonds_free_to_break_or_stay": ["B65–Ta50", "B65–Ta61", "B65–Ta62", "F66–Ta51", "F66–Ta62", "F66–Ta63", "F67–Ta50"]}, "outcome": "One saddle was found on the path. The path's largest rise is from the surface before the step to the products apart.", "values": [{"quantity": "barrier", "definition": "The energy of the saddle less that of the surface before the step. The path itself starts 0.04 eV above the latter, and no barrier between those two was calculated.", "eV": {"r²SCAN+rVV10": 0.78, "rev-vdW-DF2": 0.65, "RPBE": 0.63, "r²SCAN+rVV10 on a finer k-mesh": 0.78, "r²SCAN+rVV10 in VASP": 0.8}, "agreement": "The slab's 2 methods with dispersion span 0.13 eV, or 17% of r²SCAN+rVV10's value.", "zero_point_term_to_add_eV": {"r²SCAN+rVV10": 0.02}}, {"quantity": "reverse barrier", "definition": "The energy of the saddle less that of the path's end.", "eV": {"r²SCAN+rVV10": 0.07, "rev-vdW-DF2": 0.07, "RPBE": 0.11, "r²SCAN+rVV10 on a finer k-mesh": 0.06, "r²SCAN+rVV10 in VASP": 0.06}, "agreement": "The slab's 2 methods with dispersion span 0.00 eV.", "zero_point_term_to_add_eV": {"r²SCAN+rVV10": -0.02}}, {"quantity": "largest rise", "definition": "Each method's own largest rise from one state to a later one, between the reactants and the products, among the states that it calculated. In r²SCAN+rVV10 it's from the surface before the step to the products apart.", "eV": {"r²SCAN+rVV10": 1.8, "rev-vdW-DF2": 1.31, "RPBE": 0.63, "r²SCAN+rVV10 on a finer k-mesh": 1.79, "r²SCAN+rVV10 in VASP": 1.81}, "agreement": "The slab's 2 methods with dispersion span 0.49 eV, or 27% of r²SCAN+rVV10's value.", "zero_point_term_to_add_eV": {"r²SCAN+rVV10": 0.06}}, {"quantity": "reaction energy", "definition": "The energy of the products apart less that of the surface before the step. It's negative where the step releases energy. The surface after was relaxed from this path's end, and may not be in its lowest form.", "eV": {"r²SCAN+rVV10": 1.8, "rev-vdW-DF2": 1.31, "RPBE": 0.61, "r²SCAN+rVV10 on a finer k-mesh": 1.79, "r²SCAN+rVV10 in VASP": 1.81}, "agreement": "The slab's 2 methods with dispersion agree on the sign, and span 0.49 eV, or 27% of r²SCAN+rVV10's value. RPBE, without dispersion, has the same sign as r²SCAN+rVV10.", "zero_point_term_to_add_eV": {"r²SCAN+rVV10": 0.06}}, {"quantity": "reaction energy before anything leaves", "definition": "The energy of the path's end less that of the surface before the step.", "eV": {"r²SCAN+rVV10": 0.71, "rev-vdW-DF2": 0.58, "RPBE": 0.52, "r²SCAN+rVV10 on a finer k-mesh": 0.72, "r²SCAN+rVV10 in VASP": 0.74}, "agreement": "The slab's 2 methods with dispersion agree on the sign, and span 0.13 eV, or 18% of r²SCAN+rVV10's value. RPBE, without dispersion, has the same sign as r²SCAN+rVV10.", "zero_point_term_to_add_eV": {"r²SCAN+rVV10": 0.03}}, {"quantity": "desorption energy of what leaves", "definition": "The energy of the products apart less that of the path's end. It includes the surface's relaxation afterwards, and no barrier to it was searched for.", "eV": {"r²SCAN+rVV10": 1.09, "rev-vdW-DF2": 0.73, "RPBE": 0.09, "r²SCAN+rVV10 on a finer k-mesh": 1.08, "r²SCAN+rVV10 in VASP": 1.07}, "agreement": "The slab's 2 methods with dispersion agree on the sign, and span 0.36 eV, or 33% of r²SCAN+rVV10's value. RPBE, without dispersion, has the same sign as r²SCAN+rVV10.", "zero_point_term_to_add_eV": {"r²SCAN+rVV10": 0.02}}], "rate_constants": {"about": "log₁₀ of rates in s⁻¹ over one saddle at one site, by harmonic transition-state theory. Each takes its method's energies, and r²SCAN+rVV10's quantum vibrations of the atoms that the zero-point terms cover, with those under 50 cm⁻¹ raised to that. The spread is that of the methods with dispersion. It isn't the whole error, since tunnelling, other paths, anharmonic motion and the other atoms' entropy are left out. None is given where a barrier is too low for the theory, or from a molecule that the method binds by under 3kT. They haven't been checked against measurements, and aren't rates of growth or etching.", "tables": [{"of": "From the surface before the step over the saddle. The products lie above this saddle, so the whole step can be far slower.", "rates": [{"celsius": 100, "log10_per_second": {"r²SCAN+rVV10": 1.4, "rev-vdW-DF2": 3.1, "RPBE": 3.4}, "spread_in_decades": 1.7}, {"celsius": 200, "log10_per_second": {"r²SCAN+rVV10": 3.7, "rev-vdW-DF2": 5.0, "RPBE": 5.3}, "spread_in_decades": 1.3}, {"celsius": 300, "log10_per_second": {"r²SCAN+rVV10": 5.1, "rev-vdW-DF2": 6.2, "RPBE": 6.4}, "spread_in_decades": 1.1}, {"celsius": 400, "log10_per_second": {"r²SCAN+rVV10": 6.2, "rev-vdW-DF2": 7.1, "RPBE": 7.3}, "spread_in_decades": 0.9}]}, {"of": "Backwards from the path's end over the saddle. The molecule can desorb instead, so this doesn't rank gases by how readily they react.", "rates": [{"celsius": 100, "log10_per_second": {"r²SCAN+rVV10": 11.4, "rev-vdW-DF2": 11.4, "RPBE": 10.9}, "spread_in_decades": 0.0}, {"celsius": 200, "log10_per_second": {"r²SCAN+rVV10": 11.6, "rev-vdW-DF2": 11.6, "RPBE": null}, "spread_in_decades": 0.0}, {"celsius": 300, "log10_per_second": {"r²SCAN+rVV10": 11.7, "rev-vdW-DF2": 11.7, "RPBE": null}, "spread_in_decades": 0.0}, {"celsius": 400, "log10_per_second": {"r²SCAN+rVV10": 11.8, "rev-vdW-DF2": 11.8, "RPBE": null}, "spread_in_decades": 0.0}]}]}, "notes": ["A separate search over sites and conformers found no product of this equation alone that lies more than 0.05 eV below this path's."], "states": {"about": "All of these are r²SCAN+rVV10's, unless a key names another method. An atom's number is its place in the cell, and a bonded neighbour is any atom within about 1.3 times the sum of the covalent radii, which at a saddle can be a mere contact. Energies count from the surface before the step, with any arriving gas far away. An imaginary wavenumber is from DFT's curvature along a direction that the optimiser's model gave, so its size is a lower limit. Stiff vibrations are the harmonic ones above 1300 cm⁻¹, of the atoms around the reacting bonds alone. Where a molecule has no bound empty level, its LUMO is a state of its box. A d band's centre is taken from 10 eV below the Fermi level to 5 eV above. The dipole is the whole cell's, and is positive where its positive end is on top.", "in_order": [{"state": "the surface before the step", "is": "a minimum", "energy_eV": 0.0, "lengths_Å": {"B65–F66": 3.33, "B65–Ta50": 2.54, "B65–Ta61": 2.37, "B65–Ta62": 2.83, "F66–Ta51": 2.21, "F66–Ta62": 2.22, "F66–Ta63": 2.25, "F67–Ta50": 2.27}, "bonded_neighbours_Å": {"Ta50": "F67 2.27, B65 2.54, 10 Ta at 2.77 to 3.37", "Ta51": "F66 2.21, 10 Ta at 2.79 to 3.36", "Ta61": "B65 2.37, 10 Ta at 2.77 to 3.33", "Ta62": "F66 2.22, 10 Ta at 2.79 to 3.36, B65 2.83", "Ta63": "F66 2.25, 10 Ta at 2.77 to 3.30", "B65": "F68 1.33, F67 1.42, Ta61 2.37, Ta50 2.54, Ta62 2.83", "F66": "Ta51 2.21, Ta62 2.22, Ta63 2.25", "F67": "B65 1.42, Ta50 2.27"}, "bader_charges_e": {"Ta50": 0.26, "Ta51": 0.14, "Ta61": 0.16, "Ta62": 0.29, "Ta63": 0.11, "B65": 0.93, "F66": -0.79, "F67": -0.87}, "work_function_eV": 5.02, "d_band_centres_from_the_fermi_level_eV": {"Ta50": 0.63, "Ta51": 0.64, "Ta61": 0.46, "Ta62": 0.53, "Ta63": 0.67}, "dipole_e_Å": 0.02}, {"state": "the path's start", "is": "a minimum", "energy_eV": 0.04, "lengths_Å": {"B65–F66": 3.15, "B65–Ta50": 2.36, "B65–Ta61": 3.84, "B65–Ta62": 2.53, "F66–Ta51": 2.17, "F66–Ta62": 3.83, "F66–Ta63": 2.21, "F67–Ta50": 3.16}, "other_bonds_since_the_reactants": "Ta51–B65, Ta52–F66 and Ta62–F68 formed"}, {"state": "the saddle", "is": "a saddle", "energy_eV": 0.78, "lengths_Å": {"B65–F66": 1.57, "B65–Ta50": 2.62, "B65–Ta61": 4.26, "B65–Ta62": 2.58, "F66–Ta51": 2.19, "F66–Ta62": 3.29, "F66–Ta63": 2.67, "F67–Ta50": 3.21}, "angles_deg": {"Ta50–B65–F66": 120, "Ta61–B65–F66": 141, "Ta62–B65–F66": 102, "Ta51–F66–B65": 87, "Ta62–F66–B65": 50, "Ta63–F66–B65": 110}, "imaginary_wavenumber_per_cm": 57, "bonded_neighbours_Å": {"Ta50": "B65 2.62, 10 Ta at 2.78 to 3.33", "Ta51": "F66 2.19, 10 Ta at 2.78 to 3.46", "Ta61": "10 Ta at 2.76 to 3.33", "Ta62": "F68 2.17, 10 Ta at 2.76 to 3.46", "Ta63": "10 Ta at 2.77 to 3.33", "B65": "F67 1.34, F68 1.47, F66 1.57, Ta50 2.62", "F66": "B65 1.57, Ta51 2.19", "F67": "B65 1.34"}, "bader_charges_e": {"Ta50": 0.18, "Ta51": 0.24, "Ta61": -0.14, "Ta62": 0.28, "Ta63": 0.01, "B65": 1.38, "F66": -0.84, "F67": -0.86}, "work_function_eV": 5.12, "dipole_e_Å": -0.06, "other_bonds_since_the_reactants": "Ta62–F68 formed"}, {"state": "the path's end", "is": "a minimum", "energy_eV": 0.71, "lengths_Å": {"B65–F66": 1.42, "B65–Ta50": 2.46, "B65–Ta61": 4.15, "B65–Ta62": 2.54, "F66–Ta51": 2.29, "F66–Ta62": 3.6, "F66–Ta63": 3.64, "F67–Ta50": 2.33}, "bonded_neighbours_Å": {"Ta50": "F67 2.33, B65 2.46, 10 Ta at 2.86 to 3.30", "Ta51": "F66 2.29, B65 2.54, 10 Ta at 2.84 to 3.33", "Ta61": "10 Ta at 2.75 to 3.30", "Ta62": "F68 2.29, B65 2.54, 10 Ta at 2.84 to 3.33", "Ta63": "10 Ta at 2.74 to 3.31", "B65": "F67 1.41, F68 1.42, F66 1.42, Ta50 2.46, Ta62 2.54, Ta51 2.54", "F66": "B65 1.42, Ta51 2.29", "F67": "B65 1.41, Ta50 2.33"}, "bader_charges_e": {"Ta50": 0.32, "Ta51": 0.27, "Ta61": -0.11, "Ta62": 0.27, "Ta63": -0.08, "B65": 1.47, "F66": -0.85, "F67": -0.85}, "work_function_eV": 4.9, "dipole_e_Å": 0.09, "other_bonds_since_the_reactants": "Ta51–B65 and Ta62–F68 formed"}, {"state": "the surface after the step", "is": "a minimum", "bonded_neighbours_Å": {"Ta50": "10 Ta at 2.78 to 3.29", "Ta51": "10 Ta at 2.78 to 3.29", "Ta61": "10 Ta at 2.78 to 3.29", "Ta62": "10 Ta at 2.78 to 3.29", "Ta63": "10 Ta at 2.78 to 3.30"}, "bader_charges_e": {"Ta50": -0.13, "Ta51": -0.13, "Ta61": -0.13, "Ta62": -0.13, "Ta63": -0.13}, "work_function_eV": 4.98, "dipole_e_Å": 0.04}, {"state": "the leaving gas", "is": "a molecule of BF₃", "lengths_Å": {"B65–F66": 1.31}, "stiff_vibrations_per_cm": [1462, 1462], "bonded_neighbours_Å": {"B65": "F67 1.31, F66 1.31, F68 1.31", "F66": "B65 1.31", "F67": "B65 1.31"}, "bader_charges_e": {"B65": 2.51, "F66": -0.84, "F67": -0.84}, "homo_lumo_gap_eV": {"r²SCAN+rVV10": 10.21}}]}, "structures": {"about": "Positions in Å of the reacting groups and the atoms that hold them, with the vacuum along +z. The slab is periodic in its plane, so two bonded atoms may be printed a cell apart. The minima and saddles are r²SCAN+rVV10's.", "the path's start": "Ta50 2.85 8.09 12.91; Ta51 2.04 10.74 12.92; Ta52 0.94 13.45 12.93; Ta61 0.93 5.41 12.89; Ta62 0.01 8.00 12.98; Ta63 -1.03 10.83 12.91; B65 1.60 8.66 14.84; F66 0.55 11.57 14.27; F67 2.25 8.57 15.98; F68 0.20 8.87 15.09", "the saddle": "Ta50 2.80 8.14 12.91; Ta51 1.96 10.78 12.96; Ta52 0.93 13.52 12.86; Ta61 0.95 5.37 12.86; Ta62 -0.02 7.95 13.02; Ta63 -1.02 10.82 12.91; B65 1.36 9.10 14.87; F66 0.83 10.57 14.82; F67 2.16 8.97 15.94; F68 0.08 8.43 15.13", "the path's end": "Ta50 2.90 8.03 12.99; Ta51 1.91 10.75 13.04; Ta52 0.95 13.46 12.88; Ta61 0.94 5.38 12.85; Ta62 0.01 8.06 13.03; Ta63 -0.99 10.78 12.84; B65 1.56 8.98 14.82; F66 1.68 10.32 15.27; F67 2.65 8.21 15.29; F68 0.33 8.42 15.27"}, "notes_on_the_results": {"doubts": ["At the path's end the leaving molecule's central atom is still bonded to the metal. Its release may have a saddle of its own, which wasn't sought, so the largest rise may be too low."]}, "run_times": ["search for the lowest product with the learned potential PET-MAD and D3(BJ), 2 runs (68 atoms): 73 to 282 s each on 16 vCPUs (AMD EPYC).", "first guesses at the step's saddles with the learned potential PET-MAD and D3(BJ), 2 runs (68 atoms): 266 to 272 s each on 16 vCPUs (AMD EPYC).", "relaxations with a learned potential, and not DFT, 2 runs (64 to 68 atoms): 3 to 38 s each on one shared H100.", "checks of the proposed structures with the learned potential PET-MAD and D3(BJ), 3 runs (68 atoms): 16 to 77 s each on 8 vCPUs (AMD EPYC, Intel Xeon).", "r²SCAN+rVV10 relaxation in our DFT code, with the learned potential PET-MAD choosing the steps, 9 runs (64 to 68 atoms): 229 to 715 s each on 16 vCPUs (AMD EPYC, Intel Xeon).", "r²SCAN+rVV10 single point in our DFT code, with a search for lower electronic states, 12 runs (64 to 68 atoms): 1,804 to 6,713 s each on 16 vCPUs (AMD EPYC, Intel Xeon, Intel Xeon 6975P-C, Intel Xeon Platinum 8488C).", "r²SCAN+rVV10 relaxation of a molecule in our DFT code, with the learned potential PET-MAD choosing the steps, 2 runs (4 atoms): 33 to 57 s each on 8 vCPUs (Intel Xeon).", "r²SCAN+rVV10 single point of a molecule in our DFT code, with a search for lower electronic states, 3 runs (4 atoms): 27 to 38 s each on 8 vCPUs (Intel Xeon).", "search for the step's paths with the learned potential PET-MAD and D3(BJ) (68 atoms): 1,637 s on 16 vCPUs (AMD EPYC).", "searches for saddles and their ends with a learned potential, and not DFT, 3 runs (68 atoms): 4 to 141 s each on one shared H100.", "r²SCAN+rVV10 search for saddles and their ends in our DFT code, with the learned potential PET-MAD choosing the steps (68 atoms): 8,611 s on 16 vCPUs (Intel Xeon).", "rev-vdW-DF2 single point of a molecule in our DFT code, with a search for lower electronic states (4 atoms): 19 s on 8 vCPUs (Intel Xeon).", "RPBE single point of a molecule in our DFT code, with a search for lower electronic states (4 atoms): 11 s on 8 vCPUs (Intel Xeon).", "rev-vdW-DF2 single point in our DFT code, with a search for lower electronic states (68 atoms): 819 s on 16 vCPUs (AMD EPYC).", "RPBE single point in our DFT code, with a search for lower electronic states (68 atoms): 593 s on 16 vCPUs (AMD EPYC).", "a run of our DFT code that needed more memory, 2 runs (68 atoms): 480 to 1,449 s each on 32 vCPUs (AMD EPYC).", "r²SCAN+rVV10 single point in our DFT code, with a search for lower electronic states (68 atoms): 2,186 s on 60 vCPUs (AMD EPYC).", "rev-vdW-DF2 single points on 3 structures in our DFT code, with a search for lower electronic states (68 atoms): 2,631 s on 16 vCPUs (Intel Xeon).", "RPBE single points on 3 structures in our DFT code, with a search for lower electronic states (68 atoms): 2,171 s on 16 vCPUs (AMD EPYC).", "r²SCAN+rVV10 single points on 3 structures in our DFT code, with a search for lower electronic states (68 atoms): 3,399 s on 60 vCPUs (AMD EPYC).", "r²SCAN+rVV10 force constants by finite differences in our DFT code, 4 runs (64 to 68 atoms): 3,066 to 8,755 s each on 16 vCPUs (Intel Xeon, Intel Xeon Platinum 8488C).", "r²SCAN+rVV10 force constants by finite differences in our DFT code (4 atoms): 103 s on 8 vCPUs (Intel Xeon)."]}